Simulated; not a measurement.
{"formula": "SrCaAgSb", "space_group": "F-43m", "property": "Bader charges", "method": {"name": "r²SCAN+rVV10, with Bader's analysis of the density", "program": "our DFT code", "known_error": "In our tests on over 100 crystals, our DFT code's and VASP's mean charges of an element differed by 0.01 e in the median, and by about 0.3 e at most, in perchlorates, where our DFT code's match a calculation with all the electrons."}, "notes": ["A Bader charge is not an oxidation state: in a salt it's usually smaller, and in an alloy it also counts how the atoms share the space.", "Our own script averages the atoms' charges, and gives any maximum of the density on a bond between two like atoms of a non-metal or metalloid to those atoms.", "The values leave out spin–orbit coupling."], "caution": "The crystal's structure or ground state is in some doubt; see the notes after the results.", "values": {"mean_charges_e": {"Sr": 1.34, "Ca": 1.38, "Ag": -0.99, "Sb": -1.74}, "mean_basin_volumes_Å3": {"Sr": 19.7, "Ca": 15.6, "Ag": 33.5, "Sb": 45.0}}, "structure": {"cell": {"a": 7.694}, "sites": [["Sr", "4a", 0, 0, 0], ["Ca", "4b", 0.5, 0.5, 0.5], ["Ag", "4c", 0.25, 0.25, 0.25], ["Sb", "4d", 0.75, 0.75, 0.75]], "relaxed_in": "r²SCAN+rVV10", "starting_structure": "a calculated one from the Alexandria database"}, "ground_state": {"method": "r²SCAN+rVV10", "program": "our DFT code", "energy_above_hull_meV_per_atom": 113, "magnetic_order": "none"}, "notes_on_the_results": {"notes": ["The remaining notes are on the crystal's structure and ground state.", "In r²SCAN+rVV10, a gap as narrow as this crystal's is often half the real one, or less."]}, "run_times": {"this_property": ["Our DFT code, r²SCAN+rVV10 single point with Bader charges (4 atoms, 7×7×7 k-mesh): 8 s on 4 vCPUs (AMD EPYC)."]}}